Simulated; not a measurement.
{"formula": "Fr2BiCuCl6", "space_group": "Fm-3m", "property": "electric field gradients and quadrupole couplings", "method": {"name": "r²SCAN+rVV10", "program": "dft", "known_error": "In our tests on 74 crystals, 83 quadrupole couplings of various elements lay typically 10% from the measured ones, and within 25% four times in five, though small ones can be far off."}, "notes": ["The gradients are for atoms at rest. Vzz is the tensor's principal value of largest size. A coupling is the size of eQVzz/h, for the isotope's tabulated quadrupole moment Q (Stone, IAEA, INDC(NDS)-0833, 2021).", "Spin–orbit coupling is left out, which can move the gradients at and beside Bi. In our tests it moved some heavy elements' by next to nothing, and Bi's in Bi₂Se₃ by over half.", "The remaining notes are on the crystal's structure and ground state.", "Nearly all the compounds of Fr from which the hull is built are copies of like elements' compounds, so a missing competing phase is likelier than usual.", "r²SCAN binds monovalent Cu in halides too weakly against divalent Cu and the metal, by 0.3 to 0.5 eV for each Cu atom in our tests against measurement. So it makes the real CuCl, CuBr and CuI unstable, and halides with less Cu too stable.", "r²SCAN+rVV10 puts Cu's and Ag's filled d levels too high, so such a compound's gap is typically 1 to 2 eV too narrow, and can close.", "With spin–orbit coupling a gap in r²SCAN+rVV10 is usually too narrow, so it needn't be nearer the real one than the gap without."], "values": {"sites": {"Fr": {"Vzz_1e21_V_per_m2": 0.0}, "Bi": {"Vzz_1e21_V_per_m2": 0.0}, "Cu": {"Vzz_1e21_V_per_m2": 0.0}, "Cl": {"Vzz_1e21_V_per_m2": 13.1, "asymmetry": 0.0, "Vzz_axis": "along ⟨100⟩ (along its bonds to Bi and Cu)", "isotope": "35Cl", "quadrupole_coupling_size_MHz": 25.9, "highest_NQR_line_MHz": 13.0}}}, "structure": {"cell": {"a": 10.466}, "sites": [["Fr", "8c", 0.25, 0.25, 0.25], ["Bi", "4a", 0, 0, 0], ["Cu", "4b", 0.5, 0.5, 0.5], ["Cl", "24e", 0.2606, 0, 0]], "relaxed_in": "r²SCAN+rVV10", "starting_structure": "a guess, made by putting other elements into another crystal's structure, with its cell estimated from like compounds, by learned potentials and a fit to DFT's volumes"}, "ground_state": {"method": "r²SCAN+rVV10", "program": "dft", "energy_above_hull_meV_per_atom": 4, "magnetic_order": "none"}, "notes_on_the_results": {"notes": ["Among the atoms of Cl, Vzz lies along 3 different directions.", "By Löwdin's projections, Cl's p orbital along the axis of Vzz holds 1.70 electrons, and the two across it 1.94 each on average. These counts move charge from anions to cations, so they compare only between sites with like neighbours, and to about 0.03 electron. In our tests such counts followed large changes of a gradient, but not always those of about 10%."]}, "run_times": {"this_property": ["r²SCAN+rVV10 single point with electric field gradients (10 atoms, 5×5×5 k-mesh): 29 s on 4 vCPUs (Intel Xeon).", "r²SCAN+rVV10 single point (10 atoms, 5×5×5 k-mesh): 29 s on 4 vCPUs (Intel Xeon).", "Together these used 3.9 vCPU-minutes."]}}